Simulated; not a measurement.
{"formula": "Rb2AgNbS4", "space_group": "Fddd", "property": "point defect", "of": {"defect": "Ti on Nb's site"}, "method": {"name": "HSE06 supercell at one k-point, with the atoms held where r²SCAN+rVV10 left them after a search in PBEsol, and corrected for its size", "program": "VASP 6.6.1, with our DFT code for the band gap and the permittivities, and pydefect 0.10.1 for the correction"}, "notes": ["Charges from +1 to −1 were calculated, in a supercell of 48 atoms whose images lie 11.1 Å apart. There, at one mean-value k-point, away from Γ, VASP relaxed eight defect structures with PBEsol, and then, with r²SCAN+rVV10, the best at each charge that the defect held. A relaxation stops, often at its first step in the second functional, once it is predicted to gain under 4 meV more in the first or 8 meV in the second, and that gain is counted. One that runs out of steps may have up to 50 meV left. The size correction (after Kumagai and Oba) uses a static permittivity of 5.6 to 7.9 by axis.", "Where Ti has a partly filled d or f shell, its levels are less sure, since its structures and spins come from semilocal functionals, and a hybrid too can misplace such a shell.", "This Ti has no valence electron left to give once the defect's charge is −1, so at +1 the further holes are on the host's atoms. Only the nearest neighbours are listed, so longer bonds may be left out.", "The remaining notes are on the crystal's structure and ground state.", "r²SCAN+rVV10 puts Cu's and Ag's filled d levels too high, so such a compound's gap is typically 0.6 to 1.1 eV too narrow, and can close."], "caution": "Some of these results are doubtful; see the notes after them.", "values": {"host_band_gap_eV": 3.13, "stable_charges": null, "transition_levels": [{"charges": "+1/0", "above_valence_band_eV": null, "below_conduction_band_eV": null}, {"charges": "0/-1", "above_valence_band_eV": null, "below_conduction_band_eV": null}]}, "structure": {"origin_choice": 2, "cell": {"a": 5.906, "b": 13.459, "c": 23.266}, "sites": [["Rb", "16g", 0.125, 0.125, 0.4443], ["Ag", "8a", 0.125, 0.125, 0.125], ["Nb", "8b", 0.125, 0.125, 0.625], ["S", "32h", 0.0917, 0.2737, 0.9322]], "relaxed_in": "r²SCAN+rVV10", "starting_structure": "a measured one from the Crystallography Open Database"}, "ground_state": {"method": "r²SCAN+rVV10", "program": "our DFT code", "energy_above_hull_meV_per_atom": 0, "magnetic_order": "none"}, "notes_on_the_results": {"notes": ["VASP then ran HSE06 on two of the defect's structures and on the perfect cell, with the atoms held. Those are the states that were stable in r²SCAN or might become so, with any other spin that lay lowest in PBEsol but that neither of the two could hold, and the hybrid hasn't tested any other charge. The valence-band top is the perfect cell's highest level, moved by r²SCAN's step from its k-point to the true top, and the gap of 3.1 eV is HSE06's by our DFT code.", "As the Fermi level rises through the gap, the defect's charge seems to go from +1 to 0, then −1. (+1/0) isn't settled: at a charge of 0, the search for a trapped hole found only one that has at most a quarter of its orbital on any one atom, and whose depth this method can't give. Such a carrier can still be a small polaron that one atom shares with its neighbours. By r²SCAN or r²SCAN+rVV10, with the self-interaction taken out, most that we examined had over two thirds of their orbital on seven atoms. The charge of +1 may not be stable at all, since the state at a charge of 0 may lie lower. (0/−1) isn't settled: at a charge of 0, the search for a trapped hole found only one that has at most a quarter of its orbital on any one atom, and whose depth this method can't give. Whatever that state's energy, the charges +1 and −1 cross 0.18 eV above the valence-band top and 2.95 eV below the conduction-band bottom, so the acceptor level is at least that deep.", "Counting from the valence-band top, the study from r²SCAN+rVV10's energies, in the same gap, has (+1/−1) unsettled at 0.42 eV. Not all of that study's levels are settled.", "At a charge of −1, it has 4 S at 2.28 Å, where Nb had 4 S at 2.29 Å. At a charge of +1, it has 4 S at 2.26 Å, where Nb had 4 S at 2.29 Å.", "HSE06 often makes so wide a gap too narrow, by a few tenths of an eV or, in the widest, by over 2 eV, so levels may lie further from one edge or both than is given, and one just inside the true gap may be missed."], "on_the_method": {"known_error": "Only two deep acceptors' levels were checked, which were 0.06 and 0.13 eV deeper than measured."}}, "run_times": {"this_property": ["Our DFT code, r²SCAN single point, 2 runs (16 atoms): 11 s (20 k-points) and 24 s (120 k-points) on 4 vCPUs (AMD EPYC).", "Our DFT code, r²SCAN single point with band energies (16 atoms, 20 k-points, bands at 64 k-points): 11 s on 16 vCPUs (AMD EPYC).", "Our DFT code, r²SCAN single point with band energies (16 atoms, 20 k-points, bands at 20 k-points): 22 s on 4 vCPUs (AMD EPYC).", "Our DFT code, HSE06 single point with band energies (16 atoms, 24 k-points, bands at 2 k-points): 3.4 min on 16 vCPUs (AMD EPYC).", "Our DFT code, r²SCAN single point with band energies (16 atoms, 75 k-points, bands at 4 k-points): 19 s on 4 vCPUs (AMD EPYC).", "Our DFT code, r²SCAN DFPT Γ-point phonons, permittivity and Born charges with their ground state (16 atoms, 40 k-points, further k-points of its own for the field's response): 55 s on 16 vCPUs (AMD EPYC).", "pydefect, finite-size charge corrections, 17 runs: 2 to 4 s each on 4 vCPUs, summing to 44 s.", "Its runs, timed or not, include those on the perfect crystal, and the semilocal search for the defect's structures."]}}